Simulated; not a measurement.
{"formula": "MgAgAu2", "space_group": "I4/mmm", "property": "phonon-limited electrical resistivity", "method": {"name": "Harmonic phonons and their coupling to the electrons by linear response in PBEsol, with spin–orbit coupling, and then the Boltzmann equation, whose result our own script scales to the converged plasma energy", "program": "dft", "known_error": "In our tests on 16 heavy metals it gave 0.6 to 1.3 times the measured resistivities, and typically 0.85 times."}, "notes": ["Ag and Au are ordered here on sites with like surroundings, over which a real sample may mix them at random. The resistivity is the ordered model's. Scattering by disorder is left out, and can far outweigh the phonons', so the disordered alloy's may be many times higher.", "The mesh of phonons stands for a supercell 11 Å wide. The electrons' smearing of 0.4 eV, with which the phonons were calculated, can hide a weak charge-density wave. For the sums over the Fermi surface, the phonons and their coupling were interpolated onto a much denser mesh.", "The resistivity that is given without an axis is the inverse of the conductivity's mean over directions, the mean free path is a mean too, and the plasma energy a root mean square.", "In our tests on 19 superconductors, which were without spin–orbit coupling, λ in PBEsol missed the value inferred from experiment by a factor of 1.4 on average.", "It's in PBEsol since we don't run r²SCAN's linear response with spin–orbit coupling."], "caution": "Some of these results are doubtful; see the notes after them.", "structure": {"cell": {"a": 4.181, "c": 7.927}, "sites": [["Mg", "2a", 0, 0, 0], ["Ag", "2b", 0, 0, 0.5], ["Au", "4d", 0, 0.5, 0.25]], "relaxed_in": "r²SCAN", "starting_structure": "a calculated one from the Open Quantum Materials Database"}, "values": {"resistivity_300K_microohm_cm": 4.6, "resistivity_by_axis_300K_microohm_cm": {"a": 4.7, "c": 4.5}, "resistivity_rise_300K_percent_per_K": 0.35, "resistivity_77K_microohm_cm": 0.97, "resistivity_of_8nm_wire_along_best_of_three_axes_300K_microohm_cm": 15, "current_weighted_mean_free_path_300K_nm": 20, "drude_lifetime_300K_fs": 16, "electronic_thermal_conductivity_by_wiedemann_franz_300K_W_per_m_K": 160, "plasma_energy_eV": 8.1, "plasma_energy_by_axis_eV": {"a": 8.1, "c": 8.1}, "root_mean_square_fermi_speed_1e6_m_per_s": 1.2, "states_of_both_spins_at_fermi_level_per_eV_per_atom": 0.3, "electron_phonon_coupling_lambda": 0.26, "transport_electron_phonon_coupling": 0.27, "phonon_energy_below_which_half_of_the_transport_coupling_lies_meV": 8.8, "phonon_energy_below_which_half_of_the_resistivity_at_77K_lies_meV": 8.4}, "ground_state": {"method": "r²SCAN", "program": "dft", "energy_above_hull_meV_per_atom": 5, "magnetic_order": "none"}, "notes_on_the_results": {"notes": ["The values aren't for the structure given, but for the one to which it relaxes again in PBEsol without spin–orbit coupling, where its volume is 2.5% smaller and its cell's proportions change by 2%.", "In μΩ cm, the resistivity is 1207 times the transport coupling, λ_tr, over the square of the plasma energy in eV, times 0.98 for how fully 300 K excites the phonons, and times 0.97 for the rest: the current favours the states that scatter least, and the bands change within kT of the Fermi level. The rise with temperature and the value at 77 K are by Ziman's formula, which at 77 K lay 10 to 80% above the full Boltzmann equation in our tests.", "The wire is a square one along c, the best of three directions at right angles, whose walls scatter every electron diffusely. Wires in other directions may differ: in our two tests on cubic metals, they gave up to 7% more in NiAl, and about twice as much in ReO₃.", "The mean free path isn't scaled to the converged plasma energy, and its convergence with the mesh for the Fermi surface wasn't checked. With an eighth of the points on the mesh for the Fermi surface, the resistivity comes out 2% higher, and changes by up to 2% along single directions, and the wire's differs by under 1%. The full mesh's density of states is within 3% of the converged one. The phonons' own mesh wasn't refined. At q = (0.5, 0, 0.5) in the reciprocal axes of the cell that is given, where a distortion would double the primitive cell, the phonons are merely interpolated, so an instability there could be missed."]}, "run_times": {"this_property": ["PBEsol single point (4 atoms, 128 k-points): 5 s on 4 vCPUs (Intel Xeon).", "PBEsol relaxation (4 atoms, 600 k-points, 11 steps): 12 s on 4 vCPUs (Intel Xeon).", "PBEsol relaxation (4 atoms, 3,456 k-points, 6 steps): 11 s on 16 vCPUs (Intel Xeon).", "PBEsol+SOC DFPT electron–phonon coupling with its ground state, Boltzmann resistivity and Eliashberg equations (4 atoms, 432 k-points, 16-point q-mesh, 8,192-point fine k- and q-mesh): 3.4 h on 60 vCPUs (Intel Xeon).", "Together these used 203 vCPU-hours."]}}